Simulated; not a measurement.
{"formula": "Mg2SnCl6", "space_group": "P-31m", "property": "effective masses", "method": {"name": "r²SCAN+rVV10 without spin–orbit coupling or phonons, as the bare bands' conductivity masses, averaged over each edge's carriers at 300 K", "program": "The DFT code and BoltzTraP2 26.3.1", "known_error": "In our tests against HSE06 with spin–orbit coupling, r²SCAN's mean masses were 8% off for the electrons of 12 semiconductors and 13% off for the holes of nine, which were mostly too light."}, "notes": ["A carrier's mass is the harmonic mean over directions.", "The distance to the next band is the least at one k-point, among the states within 0.1 eV of the edge.", "Spin–orbit coupling on its heavy atoms can change the masses markedly.", "Coordinates of k are in the reciprocal axes of the conventional cell.", "The remaining notes are on the crystal's structure and ground state.", "The gap of a halide in r²SCAN+rVV10 is typically 25 to 35% too narrow, by our tests.", "With spin–orbit coupling a gap in r²SCAN+rVV10 is usually too narrow, so it needn't be nearer the real one than the gap without."], "values": {"electron_mass_mₑ": 1.1, "electron_masses_by_direction_mₑ": {"in the ab plane": 1.4, "along c": 0.69}, "electron_density_of_states_mass_mₑ": 3.7, "effective_density_of_conduction_states_at_300_K_per_cm3": 1.8e+20, "conduction_bottom_at": "near k = (0.52, −0.24, 0.29)", "distance_to_the_next_conduction_band_eV": 0.0, "hole_mass_mₑ": 1.0, "hole_masses_by_direction_mₑ": {"in the ab plane": 1.4, "along c": 0.62}, "hole_density_of_states_mass_mₑ": 1.6, "effective_density_of_valence_states_at_300_K_per_cm3": 5e+19, "valence_top_at": "A", "distance_to_the_next_valence_band_eV": 1.25}, "structure": {"cell": {"a": 6.443, "c": 6.072}, "sites": [["Mg", "2c", "1/3", "2/3", 0], ["Sn", "1b", 0, 0, 0.5], ["Cl", "6k", 0.3625, 0, 0.2319]], "relaxed_in": "r²SCAN+rVV10", "starting_structure": "a calculated one from the Alexandria database"}, "ground_state": {"method": "r²SCAN+rVV10", "program": "dft", "energy_above_hull_meV_per_atom": 28, "magnetic_order": "none"}, "run_times": {"this_property": ["r²SCAN+rVV10 single point with band energies, 3 runs (9 atoms, 4×4×4 k-mesh): from 9 s (bands at 1 k-point) to 14 s (bands at 44 k-points) on 4 vCPUs (Intel Xeon), summing to 34 s.", "r²SCAN+rVV10 single point with band energies, 4 runs (9 atoms, 4×4×4 k-mesh): from 4 s (bands at 261 k-points) to 13 s (bands at 320 k-points) on 16 vCPUs, summing to 27 s.", "BoltzTraP2, band interpolation and Boltzmann transport (9 atoms, 4 bands, 537 irreducible k-points): 21 s on 4 vCPUs (AMD EPYC).", "Together these used 11 vCPU-minutes."]}}